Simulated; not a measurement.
{"formula": "Sr2Au3InAl4", "space_group": "P-4m2", "property": "Mössbauer parameters", "of": {"nucleus": "197Au"}, "method": {"name": "r²SCAN", "program": "dft", "known_error": "Those of linear gold(I) were 11 to 38% too small, and those of square-planar gold(III) up to 1.9 mm/s off, most of all where the measured one is near zero."}, "notes": ["Spin–orbit coupling is left out, which can move the gradients at and beside Au and In. In our tests it moved some heavy elements' by next to nothing, and Bi's in Bi₂Se₃ by over half.", "The line was fitted to shifts from −1.47 to +2.45 mm/s, so one outside that range may be further off."], "caution": "Some of these results are doubtful; see the notes after them.", "structure": {"cell": {"a": 4.465, "c": 10.965}, "sites": [["Sr", "2g", 0, 0.5, 0.2549], ["Au", "1a", 0, 0, 0], ["Au", "2g", 0, 0.5, 0.6231], ["In", "1b", 0.5, 0.5, 0], ["Al", "1c", 0.5, 0.5, 0.5], ["Al", "1d", 0, 0, 0.5], ["Al", "2g", 0, 0.5, 0.8554]], "relaxed_in": "r²SCAN", "starting_structure": "a calculated one from the Alexandria database"}, "values": {"sites": {"Au1": {"isomer_shift_mm_per_s": null, "quadrupole_splitting_mm_per_s": -1.0, "Vzz_1e21_V_per_m2": -9.42, "asymmetry": 0, "Vzz_axis": "along c"}, "Au2": {"isomer_shift_mm_per_s": null, "quadrupole_splitting_mm_per_s": 0.18, "Vzz_1e21_V_per_m2": 1.71, "asymmetry": 0.12, "Vzz_axis": "at right angles to c"}}}, "ground_state": {"method": "r²SCAN", "program": "dft", "energy_above_hull_meV_per_atom": 28, "magnetic_order": "none"}, "notes_on_the_results": {"notes": ["The parameters are for atoms at rest. Velocities are for the γ ray of 77.3 keV. The splitting has the sign of eQVzz, for the ground level's tabulated quadrupole moment Q of +547 mb (Stone, IAEA, INDC(NDS)-0833, 2021). A site's number counts its element's sites in the structure's order.", "At Au1 the isomer shift comes out as +3.55 mm/s.", "At Au2 the isomer shift comes out as +5.47 mm/s.", "At Au2, a coarser mesh of k-points changes the quadrupole splitting by 0.02 mm/s.", "By Löwdin's projections in the DFT code, Au1's d orbitals hold 9.60 electrons, and dxy + dx²−y² − (dxz + dyz)/2 − dz² is +0.01, with z along the axis of Vzz; Au2's d orbitals hold 9.55 electrons, and dxy + dx²−y² − (dxz + dyz)/2 − dz² is 0.00, with z along the axis of Vzz. These counts move charge from anions to cations, so they compare only between sites with like neighbours, and to about 0.03 electron. A positive imbalance makes Vzz more positive, but uneven p orbitals, which aren't counted, often outweigh it.", "The isomer shift is against a source in Pt, from the density at the nucleus by a straight line that is fitted to the measured shifts of 12 sites. It misses those by nearly a fifth of their range, so the shift isn't given as a value."]}, "run_times": {"this_property": ["r²SCAN single point with electric field gradients (10 atoms, 1,800 k-points): 3.7 min on 4 vCPUs (Intel Xeon).", "r²SCAN single point with electric field gradients on a coarser k-mesh as a check (10 atoms, 784 k-points): 36 s on 4 vCPUs (Intel Xeon).", "r²SCAN single point (10 atoms, 384 k-points): 29 s on 4 vCPUs (AMD EPYC).", "Together these used 19 vCPU-minutes."]}}